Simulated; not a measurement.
{"material": "amorphous SnO₂ on GaN", "family": "amorphous insulators on GaN and silicon carbide", "design": {"channel": "GaN", "host": "Sn", "guest": null, "share": 0.5, "nitrogen": 0}, "what": "one periodic stack of amorphous SnO₂ and GaN(0001), with two interfaces", "formula": "Ga120Sn38H18N120O85", "method": "Quenched from the melt with the learned potential PET-MAD, and partly relaxed in r²SCAN with the channel's inner planes held. The barriers use this stack's line-up, HSE06 edges for the channel, and dielectric-dependent PBE0 edges for the vibrating glass. The channel is two mirrored halves, whose backs are capped with hydrogen and face each other across a gap.", "check_against_measurements": {"summary": "Barriers for holes were compared with 18 photoemission values from three groups, mostly of simple oxides on GaN. A change of insulator within one group's values was 0.63 eV off, against 1.03 eV for predicting no change, but among the metal oxides alone it was hardly better than predicting no change. Barriers for electrons failed the same check (1.6 eV off, no better than no change), and oxynitrides, the interface's own dipole and the other properties are unchecked.", "properties": {"barrier for holes": {"bar": "missed, with an error in a change of 0.63 eV, where 0.5 was allowed and predicting no change gives 1.03", "least_change_taken_as_resolved": "0.65 eV"}}, "failed": {"barrier for electrons": "an error in a change of 1.63 eV, against a bar of 0.50 and 1.60 for predicting no change"}}, "known_limit": "Against 12 measured cases on GaN and SiC, ten of this method's conduction edges were within about 0.8 eV, as often high as low. MgO's was about 3 eV too low, and that of an oxide of Al and Ti 1.5 eV too high. So a change in the barrier for electrons between insulators was no better than predicting none.", "caveats": ["By our own rule, a cell is partly crystallised if its cations' strongest Bragg peak is over half a perfect crystal's. Glassy ones have 0.15 to 0.4 of it, and some lie between.", "The hybrid's gaps of these glasses can miss those of real films by about 2 eV either way. Silica's is 9.9 eV against a measured 8.9 (Afanas'ev and Stesmans, 2000), and MgO's barriers on GaN are 2.3 eV for holes and 0.1 for electrons, against a measured 1.2 and 2.8 (Supardan and colleagues, 2019)."], "quench_ps": 13.8, "partly_crystallised": false, "strongest_bragg_peak_of_the_cations": 0.377, "barriers_ev": {"electrons": -1.554, "holes": 1.288}, "r2scan_gap_at_one_k_point_ev": 1.435, "largest_force_left_ev_angstrom": 0.069, "structure_from_learned_potential": {"lattice_angstrom": [[9.567, 5.524, 0.0], [-9.567, 5.524, 0.0], [0.0, 0.0, 47.793]], "sites_fractional": [["Ga", 0.9995, 0.4973, 0.5869], ["Ga", 0.166, 0.8331, 0.586], ["Ga", 0.9965, 0.9966, 0.5871], ["Ga", 0.1659, 0.3329, 0.5895], ["Ga", 0.3339, 0.6641, 0.5857], ["Ga", 0.334, 0.1675, 0.5869], ["Ga", 0.4981, 0.497, 0.5879], ["Ga", 0.6674, 0.8346, 0.5869], ["Ga", 0.4999, 0.9997, 0.5865], ["Ga", 0.667, 0.3327, 0.5874], ["Ga", 0.8331, 0.6623, 0.5877], ["Ga", 0.8342, 0.1661, 0.5889], ["N", 0.1678, 0.6671, 0.5736], ["N", 0.3334, 0.0003, 0.5732], ["N", 0.1648, 0.1639, 0.5748], ["N", 0.3328, 0.4966, 0.5733], ["N", 0.5006, 0.8335, 0.5731], ["N", 0.5007, 0.3329, 0.5735], ["N", 0.6664, 0.6653, 0.575], ["N", 0.8328, 0.9997, 0.5733], ["N", 0.6671, 0.1664, 0.5743], ["N", 0.8321, 0.4979, 0.5732], ["N", 0.9972, 0.8303, 0.5735], ["N", 0.0003, 0.3303, 0.5739], ["Ga", 0.1666, 0.6665, 0.5328], ["Ga", 0.3335, 0.0003, 0.5327], ["Ga", 0.1664, 0.1668, 0.5336], ["Ga", 0.3329, 0.4987, 0.533], ["Ga", 0.5003, 0.8335, 0.5327], ["Ga", 0.5005, 0.3335, 0.533], ["Ga", 0.6666, 0.6664, 0.5335], ["Ga", 0.8334, 0.0005, 0.533], ["Ga", 0.6675, 0.1671, 0.5334], ["Ga", 0.8332, 0.4998, 0.5329], ["Ga", 0.9992, 0.833, 0.5329], ["Ga", 0.0002, 0.3324, 0.5335], ["N", 0.0, 0.5, 0.5193], ["N", 0.1667, 0.8333, 0.5193], ["N", 0.0, 0.0, 0.5193], ["N", 0.1667, 0.3333, 0.5193], ["N", 0.3333, 0.6667, 0.5193], ["N", 0.3333, 0.1667, 0.5193], ["N", 0.5, 0.5, 0.5193], ["N", 0.6667, 0.8333, 0.5193], ["N", 0.5, 0.0, 0.5193], ["N", 0.6667, 0.3333, 0.5193], ["N", 0.8333, 0.6667, 0.5193], ["N", 0.8333, 0.1667, 0.5193], ["Ga", 0.0, 0.5, 0.4784], ["Ga", 0.1667, 0.8333, 0.4784], ["Ga", 0.0, 0.0, 0.4784], ["Ga", 0.1667, 0.3333, 0.4784], ["Ga", 0.3333, 0.6667, 0.4784], ["Ga", 0.3333, 0.1667, 0.4784], ["Ga", 0.5, 0.5, 0.4784], ["Ga", 0.6667, 0.8333, 0.4784], ["Ga", 0.5, 0.0, 0.4784], ["Ga", 0.6667, 0.3333, 0.4784], ["Ga", 0.8333, 0.6667, 0.4784], ["Ga", 0.8333, 0.1667, 0.4784], ["N", 0.1667, 0.6667, 0.465], ["N", 0.3333, 1.0, 0.465], ["N", 0.1667, 0.1667, 0.465], ["N", 0.3333, 0.5, 0.465], ["N", 0.5, 0.8333, 0.465], ["N", 0.5, 0.3333, 0.465], ["N", 0.6667, 0.6667, 0.465], ["N", 0.8333, 1.0, 0.465], ["N", 0.6667, 0.1667, 0.465], ["N", 0.8333, 0.5, 0.465], ["N", 0.0, 0.8333, 0.465], ["N", 1.0, 0.3333, 0.465], ["Ga", 0.1667, 0.6667, 0.424], ["Ga", 0.3333, 1.0, 0.424], ["Ga", 0.1667, 0.1667, 0.424], ["Ga", 0.3333, 0.5, 0.424], ["Ga", 0.5, 0.8333, 0.424], ["Ga", 0.5, 0.3333, 0.424], ["Ga", 0.6667, 0.6667, 0.424], ["Ga", 0.8333, 1.0, 0.424], ["Ga", 0.6667, 0.1667, 0.424], ["Ga", 0.8333, 0.5, 0.424], ["Ga", 0.0, 0.8333, 0.424], ["Ga", 1.0, 0.3333, 0.424], ["N", 0.0, 0.5, 0.4106], ["N", 0.1667, 0.8333, 0.4106], ["N", 0.0, 0.0, 0.4106], ["N", 0.1667, 0.3333, 0.4106], ["N", 0.3333, 0.6667, 0.4106], ["N", 0.3333, 0.1667, 0.4106], ["N", 0.5, 0.5, 0.4106], ["N", 0.6667, 0.8333, 0.4106], ["N", 0.5, 0.0, 0.4106], ["N", 0.6667, 0.3333, 0.4106], ["N", 0.8333, 0.6667, 0.4106], ["N", 0.8333, 0.1667, 0.4106], ["Ga", 0.0, 0.5, 0.3697], ["Ga", 0.1667, 0.8333, 0.3697], ["Ga", 0.0, 0.0, 0.3697], ["Ga", 0.1667, 0.3333, 0.3697], ["Ga", 0.3333, 0.6667, 0.3697], ["Ga", 0.3333, 0.1667, 0.3697], ["Ga", 0.5, 0.5, 0.3697], ["Ga", 0.6667, 0.8333, 0.3697], ["Ga", 0.5, 0.0, 0.3697], ["Ga", 0.6667, 0.3333, 0.3697], ["Ga", 0.8333, 0.6667, 0.3697], ["Ga", 0.8333, 0.1667, 0.3697], ["N", 0.1667, 0.6667, 0.3563], ["N", 0.3333, 1.0, 0.3563], ["N", 0.1667, 0.1667, 0.3563], ["N", 0.3333, 0.5, 0.3563], ["N", 0.5, 0.8333, 0.3563], ["N", 0.5, 0.3333, 0.3563], ["N", 0.6667, 0.6667, 0.3563], ["N", 0.8333, 1.0, 0.3563], ["N", 0.6667, 0.1667, 0.3563], ["N", 0.8333, 0.5, 0.3563], ["N", 0.0, 0.8333, 0.3563], ["N", 1.0, 0.3333, 0.3563], ["H", 0.3333, 1.0, 0.335], ["H", 0.1667, 0.1667, 0.335], ["H", 0.3333, 0.5, 0.335], ["H", 0.5, 0.8333, 0.335], ["H", 0.6667, 0.6667, 0.335], ["H", 0.6667, 0.1667, 0.335], ["H", 0.8333, 0.5, 0.335], ["H", 0.0, 0.8333, 0.335], ["H", 1.0, 0.3333, 0.335], ["Ga", 0.9993, 0.5027, 0.9997], ["Ga", 0.1658, 0.831, 0.9992], ["Ga", 0.9983, 0.0016, 0.001], ["Ga", 0.1685, 0.3376, 0.0009], ["Ga", 0.329, 0.6635, 0.9985], ["Ga", 0.3331, 0.1661, 0.002], ["Ga", 0.4978, 0.5021, 0.9986], ["Ga", 0.6673, 0.8346, 0.9995], ["Ga", 0.4982, 0.0004, 0.9999], ["Ga", 0.6664, 0.3345, 0.0003], ["Ga", 0.829, 0.6672, 0.9986], ["Ga", 0.8334, 0.1665, 0.9996], ["N", 0.1645, 0.6663, 0.0138], ["N", 0.3314, 0.9976, 0.0139], ["N", 0.1659, 0.1671, 0.0143], ["N", 0.3345, 0.5025, 0.0142], ["N", 0.4991, 0.8335, 0.0121], ["N", 0.5004, 0.3349, 0.0132], ["N", 0.6658, 0.6685, 0.0134], ["N", 0.8315, 0.0009, 0.0139], ["N", 0.6664, 0.1669, 0.0132], ["N", 0.8321, 0.5024, 0.0131], ["N", 0.9983, 0.8327, 0.0122], ["N", 0.9969, 0.3346, 0.0129], ["Ga", 0.1668, 0.6666, 0.054], ["Ga", 0.3329, 0.9991, 0.0543], ["Ga", 0.1665, 0.1669, 0.0546], ["Ga", 0.3341, 0.5009, 0.0541], ["Ga", 0.4996, 0.8328, 0.0534], ["Ga", 0.5004, 0.3344, 0.054], ["Ga", 0.6665, 0.6667, 0.0538], ["Ga", 0.8326, 1.0, 0.0543], ["Ga", 0.6667, 0.1667, 0.054], ["Ga", 0.8336, 0.5008, 0.0539], ["Ga", 0.9998, 0.8328, 0.0535], ["Ga", 0.9995, 0.3336, 0.0539], ["N", 0.0, 0.5, 0.0677], ["N", 0.1667, 0.8333, 0.0677], ["N", 0.0, 0.0, 0.0677], ["N", 0.1667, 0.3333, 0.0677], ["N", 0.3333, 0.6667, 0.0677], ["N", 0.3333, 0.1667, 0.0677], ["N", 0.5, 0.5, 0.0677], ["N", 0.6667, 0.8333, 0.0677], ["N", 0.5, 0.0, 0.0677], ["N", 0.6667, 0.3333, 0.0677], ["N", 0.8333, 0.6667, 0.0677], ["N", 0.8333, 0.1667, 0.0677], ["Ga", 0.0, 0.5, 0.1087], ["Ga", 0.1667, 0.8333, 0.1087], ["Ga", 0.0, 0.0, 0.1087], ["Ga", 0.1667, 0.3333, 0.1087], ["Ga", 0.3333, 0.6667, 0.1087], ["Ga", 0.3333, 0.1667, 0.1087], ["Ga", 0.5, 0.5, 0.1087], ["Ga", 0.6667, 0.8333, 0.1087], ["Ga", 0.5, 0.0, 0.1087], ["Ga", 0.6667, 0.3333, 0.1087], ["Ga", 0.8333, 0.6667, 0.1087], ["Ga", 0.8333, 0.1667, 0.1087], ["N", 0.1667, 0.6667, 0.1221], ["N", 0.3333, 1.0, 0.1221], ["N", 0.1667, 0.1667, 0.1221], ["N", 0.3333, 0.5, 0.1221], ["N", 0.5, 0.8333, 0.1221], ["N", 0.5, 0.3333, 0.1221], ["N", 0.6667, 0.6667, 0.1221], ["N", 0.8333, 1.0, 0.1221], ["N", 0.6667, 0.1667, 0.1221], ["N", 0.8333, 0.5, 0.1221], ["N", 0.0, 0.8333, 0.1221], ["N", 1.0, 0.3333, 0.1221], ["Ga", 0.1667, 0.6667, 0.163], ["Ga", 0.3333, 1.0, 0.163], ["Ga", 0.1667, 0.1667, 0.163], ["Ga", 0.3333, 0.5, 0.163], ["Ga", 0.5, 0.8333, 0.163], ["Ga", 0.5, 0.3333, 0.163], ["Ga", 0.6667, 0.6667, 0.163], ["Ga", 0.8333, 1.0, 0.163], ["Ga", 0.6667, 0.1667, 0.163], ["Ga", 0.8333, 0.5, 0.163], ["Ga", 0.0, 0.8333, 0.163], ["Ga", 1.0, 0.3333, 0.163], ["N", 0.0, 0.5, 0.1764], ["N", 0.1667, 0.8333, 0.1764], ["N", 0.0, 0.0, 0.1764], ["N", 0.1667, 0.3333, 0.1764], ["N", 0.3333, 0.6667, 0.1764], ["N", 0.3333, 0.1667, 0.1764], ["N", 0.5, 0.5, 0.1764], ["N", 0.6667, 0.8333, 0.1764], ["N", 0.5, 0.0, 0.1764], ["N", 0.6667, 0.3333, 0.1764], ["N", 0.8333, 0.6667, 0.1764], ["N", 0.8333, 0.1667, 0.1764], ["Ga", 0.0, 0.5, 0.2174], ["Ga", 0.1667, 0.8333, 0.2174], ["Ga", 0.0, 0.0, 0.2174], ["Ga", 0.1667, 0.3333, 0.2174], ["Ga", 0.3333, 0.6667, 0.2174], ["Ga", 0.3333, 0.1667, 0.2174], ["Ga", 0.5, 0.5, 0.2174], ["Ga", 0.6667, 0.8333, 0.2174], ["Ga", 0.5, 0.0, 0.2174], ["Ga", 0.6667, 0.3333, 0.2174], ["Ga", 0.8333, 0.6667, 0.2174], ["Ga", 0.8333, 0.1667, 0.2174], ["N", 0.1667, 0.6667, 0.2308], ["N", 0.3333, 1.0, 0.2308], ["N", 0.1667, 0.1667, 0.2308], ["N", 0.3333, 0.5, 0.2308], ["N", 0.5, 0.8333, 0.2308], ["N", 0.5, 0.3333, 0.2308], ["N", 0.6667, 0.6667, 0.2308], ["N", 0.8333, 1.0, 0.2308], ["N", 0.6667, 0.1667, 0.2308], ["N", 0.8333, 0.5, 0.2308], ["N", 0.0, 0.8333, 0.2308], ["N", 1.0, 0.3333, 0.2308], ["H", 0.3333, 1.0, 0.2521], ["H", 0.1667, 0.1667, 0.2521], ["H", 0.3333, 0.5, 0.2521], ["H", 0.5, 0.8333, 0.2521], ["H", 0.6667, 0.6667, 0.2521], ["H", 0.6667, 0.1667, 0.2521], ["H", 0.8333, 0.5, 0.2521], ["H", 0.0, 0.8333, 0.2521], ["H", 1.0, 0.3333, 0.2521], ["O", 0.5247, 0.0295, 0.7502], ["O", 0.6727, 0.3497, 0.6262], ["Sn", 0.6368, 0.6603, 0.9369], ["O", 0.9994, 0.9913, 0.8619], ["O", 0.403, 0.8735, 0.8664], ["Sn", 0.7346, 0.1567, 0.7422], ["Sn", 0.182, 0.7055, 0.6933], ["O", 0.4998, 0.6732, 0.9117], ["O", 0.6667, 0.8533, 0.6256], ["O", 0.3826, 0.5288, 0.7524], ["Sn", 0.6662, 0.1681, 0.9379], ["O", 0.1727, 0.3098, 0.7108], ["O", 0.7985, 0.6778, 0.86], ["O", 0.7956, 0.8383, 0.9095], ["Sn", 0.0374, 0.364, 0.6938], ["Sn", 0.8411, 0.0021, 0.9357], ["Sn", 0.7132, 0.9075, 0.7874], ["Sn", 0.1979, 0.3967, 0.7787], ["O", 0.9966, 0.0261, 0.9628], ["O", 0.4776, 0.9804, 0.6252], ["O", 0.4881, 0.4773, 0.6266], ["O", 0.6937, 0.8387, 0.9607], ["O", 0.4561, 0.1487, 0.6745], ["O", 0.3181, 0.1509, 0.9635], ["O", 0.7093, 0.7374, 0.7728], ["O", 0.3001, 0.0805, 0.8689], ["Sn", 0.8344, 0.014, 0.6496], ["O", 0.8634, 0.5555, 0.7349], ["Sn", 0.9546, 0.6518, 0.8707], ["O", 0.1818, 0.3348, 0.6271], ["O", 0.3406, 0.4641, 0.8096], ["O", 0.193, 0.5276, 0.6727], ["Sn", 0.0986, 0.0946, 0.7003], ["O", 0.1033, 0.5047, 0.7803], ["Sn", 0.6952, 0.4298, 0.7145], ["O", 0.1433, 0.9849, 0.6707], ["O", 0.6929, 0.3362, 0.9616], ["O", 0.9957, 0.5266, 0.9609], ["O", 0.3326, 0.8328, 0.6659], ["O", 0.3277, 0.8341, 0.9179], ["O", 0.3909, 0.3842, 0.6768], ["Sn", 0.4174, 0.0849, 0.7199], ["O", 0.8156, 0.3321, 0.9144], ["Sn", 0.4979, 0.839, 0.8987], ["Sn", 0.4959, 0.8298, 0.6472], ["Sn", 0.4986, 0.3315, 0.8998], ["O", 0.109, 0.7779, 0.848], ["O", 0.944, 0.2144, 0.8603], ["O", 0.5047, 0.5077, 0.9611], ["O", 0.2651, 0.276, 0.7617], ["Sn", 0.1714, 0.6484, 0.9361], ["O", 0.4964, 0.0288, 0.9614], ["O", 0.6648, 0.5028, 0.9153], ["O", 0.363, 0.172, 0.6253], ["Sn", 0.3757, 0.3822, 0.7222], ["O", 0.6607, 0.9249, 0.6778], ["O", 0.2683, 0.8812, 0.7156], ["O", 0.642, 0.2163, 0.7128], ["O", 0.5638, 0.442, 0.8013], ["Sn", 0.1754, 0.1906, 0.9442], ["O", 0.2103, 0.2475, 0.8475], ["O", 0.6159, 0.8448, 0.8628], ["O", 0.8286, 0.1567, 0.6267], ["O", 0.8247, 0.9536, 0.8233], ["Sn", 0.6588, 0.7404, 0.6908], ["Sn", 0.3238, 0.0001, 0.6486], ["Sn", 0.4873, 0.8617, 0.8318], ["Sn", 0.955, 0.4609, 0.7528], ["O", 0.3076, 0.2953, 0.9093], ["O", 0.1693, 0.0235, 0.9201], ["O", 0.0026, 0.4971, 0.6241], ["O", 0.6897, 0.4673, 0.6735], ["O", 0.0397, 0.2034, 0.7913], ["O", 0.1398, 0.504, 0.9065], ["O", 0.5184, 0.3345, 0.7355], ["Sn", 0.3264, 0.49, 0.649], ["O", 0.9896, 0.6494, 0.9125], ["O", 0.2903, 0.164, 0.7141], ["O", 0.1801, 0.8272, 0.9607], ["O", 0.9165, 0.4669, 0.8606], ["O", 0.85, 0.6534, 0.6267], ["O", 0.1693, 0.3394, 0.9635], ["Sn", 0.0124, 0.1325, 0.8301], ["O", 0.6102, 0.5835, 0.7155], ["O", 0.0073, 0.6753, 0.6721], ["O", 0.5235, 0.7505, 0.804], ["O", 0.6156, 0.0224, 0.8055], ["Sn", 0.7956, 0.8493, 0.8656], ["O", 0.9626, 0.9667, 0.6256], ["Sn", 0.5272, 0.5807, 0.784], ["O", 0.3632, 0.66, 0.6234], ["Sn", 0.9741, 0.3651, 0.886], ["O", 0.9355, 0.2878, 0.7309], ["O", 0.313, 0.6537, 0.9613], ["O", 0.8488, 0.8468, 0.674], ["Sn", 0.5095, 0.3324, 0.651], ["O", 0.5233, 0.3956, 0.862], ["O", 0.8113, 0.1423, 0.9604], ["Sn", 0.163, 0.1281, 0.885], ["Sn", 0.8588, 0.4838, 0.6491], ["O", 0.0188, 0.9939, 0.7363], ["O", 0.4059, 0.1543, 0.8168], ["O", 0.7642, 0.0007, 0.7513], ["Sn", 0.9892, 0.8221, 0.649], ["O", 0.4992, 0.164, 0.9161], ["O", 0.8068, 0.6523, 0.9595], ["O", 0.0208, 0.153, 0.9134], ["O", 0.9714, 0.1454, 0.6791], ["Sn", 0.1482, 0.0727, 0.7679], ["Sn", 0.4667, 0.0639, 0.7874], ["Sn", 0.2342, 0.9657, 0.8348], ["O", 0.4779, 0.6648, 0.6708], ["Sn", 0.4084, 0.3345, 0.8281], ["O", 0.3152, 0.05, 0.7617], ["Sn", 0.3201, 0.9956, 0.9379], ["Sn", 0.8307, 0.5072, 0.9375], ["O", 0.1129, 0.0125, 0.8083], ["O", 0.3379, 0.8922, 0.811], ["O", 0.1615, 0.8639, 0.6242], ["O", 0.6713, 0.0133, 0.9148], ["O", 0.7741, 0.3061, 0.7696], ["O", 0.8743, 0.3741, 0.6802], ["O", 0.1059, 0.5491, 0.7207]]}, "structure_after_r2scan": {"lattice_angstrom": [[9.567, 5.524, 0.0], [-9.567, 5.524, 0.0], [0.0, 0.0, 47.793]], "sites_fractional": [["Ga", 0.002, 0.5002, 0.5871], ["Ga", 0.168, 0.8352, 0.5857], ["Ga", 0.9997, 0.9996, 0.5863], ["Ga", 0.1689, 0.3359, 0.5896], ["Ga", 0.3363, 0.6663, 0.5854], ["Ga", 0.3369, 0.1707, 0.5871], ["Ga", 0.5007, 0.4991, 0.5882], ["Ga", 0.6699, 0.8373, 0.5864], ["Ga", 0.5021, 0.0022, 0.5858], ["Ga", 0.6692, 0.3354, 0.5877], ["Ga", 0.8352, 0.6646, 0.5878], ["Ga", 0.837, 0.1693, 0.5879], ["N", 0.1702, 0.6694, 0.5737], ["N", 0.3351, 0.0031, 0.5734], ["N", 0.1682, 0.1675, 0.5749], ["N", 0.3358, 0.4989, 0.5735], ["N", 0.5028, 0.8358, 0.573], ["N", 0.5031, 0.3354, 0.5738], ["N", 0.6684, 0.6673, 0.5752], ["N", 0.8355, 0.0022, 0.5731], ["N", 0.6692, 0.1695, 0.5742], ["N", 0.834, 0.5001, 0.5735], ["N", 0.9992, 0.832, 0.5735], ["N", 0.0039, 0.3343, 0.5739], ["Ga", 0.1668, 0.6667, 0.5328], ["Ga", 0.3337, 0.0008, 0.5326], ["Ga", 0.167, 0.1675, 0.5334], ["Ga", 0.3333, 0.4989, 0.533], ["Ga", 0.5005, 0.8337, 0.5324], ["Ga", 0.5008, 0.3339, 0.533], ["Ga", 0.6668, 0.6664, 0.5335], ["Ga", 0.8336, 0.0008, 0.5327], ["Ga", 0.6677, 0.1677, 0.5331], ["Ga", 0.8334, 0.5, 0.5329], ["Ga", 0.9993, 0.8329, 0.5327], ["Ga", 0.001, 0.3333, 0.5333], ["N", 0.0, 0.5, 0.5193], ["N", 0.1667, 0.8333, 0.5193], ["N", 0.0, 0.0, 0.5193], ["N", 0.1667, 0.3333, 0.5193], ["N", 0.3333, 0.6667, 0.5193], ["N", 0.3333, 0.1667, 0.5193], ["N", 0.5, 0.5, 0.5193], ["N", 0.6667, 0.8333, 0.5193], ["N", 0.5, 0.0, 0.5193], ["N", 0.6667, 0.3333, 0.5193], ["N", 0.8333, 0.6667, 0.5193], ["N", 0.8333, 0.1667, 0.5193], ["Ga", 0.0, 0.5, 0.4784], ["Ga", 0.1667, 0.8333, 0.4784], ["Ga", 0.0, 0.0, 0.4784], ["Ga", 0.1667, 0.3333, 0.4784], ["Ga", 0.3333, 0.6667, 0.4784], ["Ga", 0.3333, 0.1667, 0.4784], ["Ga", 0.5, 0.5, 0.4784], ["Ga", 0.6667, 0.8333, 0.4784], ["Ga", 0.5, 0.0, 0.4784], ["Ga", 0.6667, 0.3333, 0.4784], ["Ga", 0.8333, 0.6667, 0.4784], ["Ga", 0.8333, 0.1667, 0.4784], ["N", 0.1667, 0.6667, 0.465], ["N", 0.3333, 1.0, 0.465], ["N", 0.1667, 0.1667, 0.465], ["N", 0.3333, 0.5, 0.465], ["N", 0.5, 0.8333, 0.465], ["N", 0.5, 0.3333, 0.465], ["N", 0.6667, 0.6667, 0.465], ["N", 0.8333, 1.0, 0.465], ["N", 0.6667, 0.1667, 0.465], ["N", 0.8333, 0.5, 0.465], ["N", 0.0, 0.8333, 0.465], ["N", 1.0, 0.3333, 0.465], ["Ga", 0.1667, 0.6667, 0.424], ["Ga", 0.3333, 1.0, 0.424], ["Ga", 0.1667, 0.1667, 0.424], ["Ga", 0.3333, 0.5, 0.424], ["Ga", 0.5, 0.8333, 0.424], ["Ga", 0.5, 0.3333, 0.424], ["Ga", 0.6667, 0.6667, 0.424], ["Ga", 0.8333, 1.0, 0.424], ["Ga", 0.6667, 0.1667, 0.424], ["Ga", 0.8333, 0.5, 0.424], ["Ga", 0.0, 0.8333, 0.424], ["Ga", 1.0, 0.3333, 0.424], ["N", 0.0, 0.5, 0.4106], ["N", 0.1667, 0.8333, 0.4106], ["N", 0.0, 0.0, 0.4106], ["N", 0.1667, 0.3333, 0.4106], ["N", 0.3333, 0.6667, 0.4106], ["N", 0.3333, 0.1667, 0.4106], ["N", 0.5, 0.5, 0.4106], ["N", 0.6667, 0.8333, 0.4106], ["N", 0.5, 0.0, 0.4106], ["N", 0.6667, 0.3333, 0.4106], ["N", 0.8333, 0.6667, 0.4106], ["N", 0.8333, 0.1667, 0.4106], ["Ga", 0.0, 0.5, 0.3697], ["Ga", 0.1667, 0.8333, 0.3697], ["Ga", 0.0, 0.0, 0.3697], ["Ga", 0.1667, 0.3333, 0.3697], ["Ga", 0.3333, 0.6667, 0.3697], ["Ga", 0.3333, 0.1667, 0.3697], ["Ga", 0.5, 0.5, 0.3697], ["Ga", 0.6667, 0.8333, 0.3697], ["Ga", 0.5, 0.0, 0.3697], ["Ga", 0.6667, 0.3333, 0.3697], ["Ga", 0.8333, 0.6667, 0.3697], ["Ga", 0.8333, 0.1667, 0.3697], ["N", 0.1667, 0.6667, 0.3563], ["N", 0.3333, 1.0, 0.3563], ["N", 0.1667, 0.1667, 0.3563], ["N", 0.3333, 0.5, 0.3563], ["N", 0.5, 0.8333, 0.3563], ["N", 0.5, 0.3333, 0.3563], ["N", 0.6667, 0.6667, 0.3563], ["N", 0.8333, 1.0, 0.3563], ["N", 0.6667, 0.1667, 0.3563], ["N", 0.8333, 0.5, 0.3563], ["N", 0.0, 0.8333, 0.3563], ["N", 1.0, 0.3333, 0.3563], ["H", 0.3333, 1.0, 0.335], ["H", 0.1667, 0.1667, 0.335], ["H", 0.3333, 0.5, 0.335], ["H", 0.5, 0.8333, 0.335], ["H", 0.6667, 0.6667, 0.335], ["H", 0.6667, 0.1667, 0.335], ["H", 0.8333, 0.5, 0.335], ["H", 0.0, 0.8333, 0.335], ["H", 1.0, 0.3333, 0.335], ["Ga", 0.9987, 0.5009, 0.0001], ["Ga", 0.1647, 0.829, 0.9995], ["Ga", 0.9969, 0.9997, 0.0012], ["Ga", 0.1673, 0.3355, 0.0006], ["Ga", 0.3287, 0.6624, 0.9984], ["Ga", 0.3317, 0.1645, 0.0019], ["Ga", 0.497, 0.4995, 0.9985], ["Ga", 0.666, 0.8325, 0.9999], ["Ga", 0.4971, 0.9989, 0.0004], ["Ga", 0.6656, 0.3327, 0.0004], ["Ga", 0.8283, 0.6654, 0.9988], ["Ga", 0.8319, 0.1644, 0.9998], ["N", 0.1642, 0.6647, 0.0137], ["N", 0.3301, 0.9962, 0.0138], ["N", 0.1648, 0.1656, 0.0142], ["N", 0.3337, 0.5007, 0.0138], ["N", 0.4982, 0.8319, 0.0121], ["N", 0.4994, 0.3329, 0.013], ["N", 0.6648, 0.6662, 0.0133], ["N", 0.8303, 0.9992, 0.0139], ["N", 0.6656, 0.1656, 0.0132], ["N", 0.8315, 0.5008, 0.013], ["N", 0.9975, 0.8311, 0.0122], ["N", 0.9963, 0.3328, 0.0128], ["Ga", 0.1668, 0.6665, 0.0542], ["Ga", 0.3327, 0.9991, 0.0545], ["Ga", 0.1664, 0.1669, 0.0546], ["Ga", 0.334, 0.5006, 0.054], ["Ga", 0.4995, 0.8326, 0.0536], ["Ga", 0.5003, 0.3342, 0.0541], ["Ga", 0.6663, 0.6664, 0.0539], ["Ga", 0.8326, 0.9998, 0.0545], ["Ga", 0.6667, 0.1666, 0.0542], ["Ga", 0.8334, 0.5006, 0.054], ["Ga", 0.9997, 0.8326, 0.0537], ["Ga", 0.9995, 0.3334, 0.054], ["N", 0.0, 0.5, 0.0677], ["N", 0.1667, 0.8333, 0.0677], ["N", 0.0, 0.0, 0.0677], ["N", 0.1667, 0.3333, 0.0677], ["N", 0.3333, 0.6667, 0.0677], ["N", 0.3333, 0.1667, 0.0677], ["N", 0.5, 0.5, 0.0677], ["N", 0.6667, 0.8333, 0.0677], ["N", 0.5, 0.0, 0.0677], ["N", 0.6667, 0.3333, 0.0677], ["N", 0.8333, 0.6667, 0.0677], ["N", 0.8333, 0.1667, 0.0677], ["Ga", 0.0, 0.5, 0.1087], ["Ga", 0.1667, 0.8333, 0.1087], ["Ga", 0.0, 0.0, 0.1087], ["Ga", 0.1667, 0.3333, 0.1087], ["Ga", 0.3333, 0.6667, 0.1087], ["Ga", 0.3333, 0.1667, 0.1087], ["Ga", 0.5, 0.5, 0.1087], ["Ga", 0.6667, 0.8333, 0.1087], ["Ga", 0.5, 0.0, 0.1087], ["Ga", 0.6667, 0.3333, 0.1087], ["Ga", 0.8333, 0.6667, 0.1087], ["Ga", 0.8333, 0.1667, 0.1087], ["N", 0.1667, 0.6667, 0.1221], ["N", 0.3333, 1.0, 0.1221], ["N", 0.1667, 0.1667, 0.1221], ["N", 0.3333, 0.5, 0.1221], ["N", 0.5, 0.8333, 0.1221], ["N", 0.5, 0.3333, 0.1221], ["N", 0.6667, 0.6667, 0.1221], ["N", 0.8333, 1.0, 0.1221], ["N", 0.6667, 0.1667, 0.1221], ["N", 0.8333, 0.5, 0.1221], ["N", 0.0, 0.8333, 0.1221], ["N", 1.0, 0.3333, 0.1221], ["Ga", 0.1667, 0.6667, 0.163], ["Ga", 0.3333, 1.0, 0.163], ["Ga", 0.1667, 0.1667, 0.163], ["Ga", 0.3333, 0.5, 0.163], ["Ga", 0.5, 0.8333, 0.163], ["Ga", 0.5, 0.3333, 0.163], ["Ga", 0.6667, 0.6667, 0.163], ["Ga", 0.8333, 1.0, 0.163], ["Ga", 0.6667, 0.1667, 0.163], ["Ga", 0.8333, 0.5, 0.163], ["Ga", 0.0, 0.8333, 0.163], ["Ga", 1.0, 0.3333, 0.163], ["N", 0.0, 0.5, 0.1764], ["N", 0.1667, 0.8333, 0.1764], ["N", 0.0, 0.0, 0.1764], ["N", 0.1667, 0.3333, 0.1764], ["N", 0.3333, 0.6667, 0.1764], ["N", 0.3333, 0.1667, 0.1764], ["N", 0.5, 0.5, 0.1764], ["N", 0.6667, 0.8333, 0.1764], ["N", 0.5, 0.0, 0.1764], ["N", 0.6667, 0.3333, 0.1764], ["N", 0.8333, 0.6667, 0.1764], ["N", 0.8333, 0.1667, 0.1764], ["Ga", 0.0, 0.5, 0.2174], ["Ga", 0.1667, 0.8333, 0.2174], ["Ga", 0.0, 0.0, 0.2174], ["Ga", 0.1667, 0.3333, 0.2174], ["Ga", 0.3333, 0.6667, 0.2174], ["Ga", 0.3333, 0.1667, 0.2174], ["Ga", 0.5, 0.5, 0.2174], ["Ga", 0.6667, 0.8333, 0.2174], ["Ga", 0.5, 0.0, 0.2174], ["Ga", 0.6667, 0.3333, 0.2174], ["Ga", 0.8333, 0.6667, 0.2174], ["Ga", 0.8333, 0.1667, 0.2174], ["N", 0.1667, 0.6667, 0.2308], ["N", 0.3333, 1.0, 0.2308], ["N", 0.1667, 0.1667, 0.2308], ["N", 0.3333, 0.5, 0.2308], ["N", 0.5, 0.8333, 0.2308], ["N", 0.5, 0.3333, 0.2308], ["N", 0.6667, 0.6667, 0.2308], ["N", 0.8333, 1.0, 0.2308], ["N", 0.6667, 0.1667, 0.2308], ["N", 0.8333, 0.5, 0.2308], ["N", 0.0, 0.8333, 0.2308], ["N", 1.0, 0.3333, 0.2308], ["H", 0.3333, 1.0, 0.2521], ["H", 0.1667, 0.1667, 0.2521], ["H", 0.3333, 0.5, 0.2521], ["H", 0.5, 0.8333, 0.2521], ["H", 0.6667, 0.6667, 0.2521], ["H", 0.6667, 0.1667, 0.2521], ["H", 0.8333, 0.5, 0.2521], ["H", 0.0, 0.8333, 0.2521], ["H", 1.0, 0.3333, 0.2521], ["O", 0.5204, 0.0198, 0.7496], ["O", 0.6747, 0.3557, 0.6269], ["Sn", 0.6382, 0.6575, 0.9373], ["O", 0.9912, 0.9817, 0.862], ["O", 0.3676, 0.8043, 0.865], ["Sn", 0.7287, 0.1631, 0.7449], ["Sn", 0.183, 0.7021, 0.6923], ["O", 0.5024, 0.6638, 0.9105], ["O", 0.6727, 0.8626, 0.6252], ["O", 0.3754, 0.5327, 0.7528], ["Sn", 0.6617, 0.1618, 0.938], ["O", 0.1675, 0.3091, 0.7113], ["O", 0.783, 0.6654, 0.8612], ["O", 0.7937, 0.8337, 0.9099], ["Sn", 0.0335, 0.3617, 0.6929], ["Sn", 0.8357, 0.9969, 0.9358], ["Sn", 0.704, 0.8926, 0.7873], ["Sn", 0.2011, 0.3985, 0.7801], ["O", 0.9913, 0.0203, 0.9628], ["O", 0.481, 0.9855, 0.6247], ["O", 0.4921, 0.4802, 0.6274], ["O", 0.6904, 0.8338, 0.9609], ["O", 0.4624, 0.1455, 0.6751], ["O", 0.313, 0.146, 0.9633], ["O", 0.7097, 0.7297, 0.7715], ["O", 0.2786, 0.0384, 0.869], ["Sn", 0.844, 0.0245, 0.6481], ["O", 0.8686, 0.5638, 0.7374], ["Sn", 0.9404, 0.6363, 0.87], ["O", 0.1884, 0.3432, 0.6274], ["O", 0.346, 0.4505, 0.8092], ["O", 0.1979, 0.5301, 0.6734], ["Sn", 0.1084, 0.1014, 0.6995], ["O", 0.1049, 0.5042, 0.7804], ["Sn", 0.6923, 0.4613, 0.7181], ["O", 0.1512, 0.9903, 0.6709], ["O", 0.6912, 0.332, 0.9614], ["O", 0.9958, 0.5236, 0.961], ["O", 0.3367, 0.8364, 0.666], ["O", 0.3273, 0.8315, 0.9174], ["O", 0.3983, 0.3957, 0.6785], ["Sn", 0.4116, 0.0748, 0.7194], ["O", 0.8137, 0.3245, 0.9147], ["Sn", 0.4904, 0.8253, 0.8981], ["Sn", 0.5011, 0.8373, 0.6464], ["Sn", 0.4962, 0.331, 0.9023], ["O", 0.0767, 0.7532, 0.8429], ["O", 0.951, 0.2165, 0.8593], ["O", 0.5046, 0.5016, 0.9608], ["O", 0.2619, 0.2751, 0.7611], ["Sn", 0.1705, 0.6448, 0.9362], ["O", 0.4932, 0.0256, 0.9617], ["O", 0.6665, 0.5008, 0.9153], ["O", 0.3676, 0.1776, 0.6261], ["Sn", 0.3665, 0.3859, 0.7234], ["O", 0.6686, 0.9423, 0.6768], ["O", 0.2652, 0.8738, 0.716], ["O", 0.6223, 0.2432, 0.7208], ["O", 0.5758, 0.439, 0.8046], ["Sn", 0.1676, 0.1819, 0.9439], ["O", 0.2099, 0.2277, 0.8471], ["O", 0.6189, 0.8558, 0.8626], ["O", 0.8371, 0.1667, 0.6258], ["O", 0.8212, 0.9471, 0.8224], ["Sn", 0.6709, 0.7656, 0.6899], ["Sn", 0.3292, 0.0037, 0.6481], ["Sn", 0.4713, 0.834, 0.8308], ["Sn", 0.9576, 0.4623, 0.7528], ["O", 0.3003, 0.2844, 0.9087], ["O", 0.1639, 0.0135, 0.9203], ["O", 0.0061, 0.5092, 0.6244], ["O", 0.6903, 0.4664, 0.6757], ["O", 0.0466, 0.2004, 0.7919], ["O", 0.1376, 0.4993, 0.9068], ["O", 0.5341, 0.4112, 0.7451], ["Sn", 0.3345, 0.4987, 0.6491], ["O", 0.9842, 0.6421, 0.9116], ["O", 0.3078, 0.1793, 0.7138], ["O", 0.1785, 0.822, 0.9607], ["O", 0.9086, 0.4529, 0.861], ["O", 0.851, 0.659, 0.6273], ["O", 0.166, 0.3331, 0.963], ["Sn", 0.0083, 0.1229, 0.8303], ["O", 0.6404, 0.6222, 0.7154], ["O", 0.0091, 0.6795, 0.6723], ["O", 0.5207, 0.7323, 0.8037], ["O", 0.5975, 0.0041, 0.806], ["Sn", 0.7881, 0.8411, 0.8663], ["O", 0.9714, 0.9745, 0.625], ["Sn", 0.5358, 0.5555, 0.7797], ["O", 0.3687, 0.6661, 0.6234], ["Sn", 0.9721, 0.3573, 0.8867], ["O", 0.9216, 0.2858, 0.7294], ["O", 0.3137, 0.6511, 0.961], ["O", 0.8594, 0.862, 0.6728], ["Sn", 0.5136, 0.3362, 0.6524], ["O", 0.5176, 0.3688, 0.8631], ["O", 0.806, 0.136, 0.9605], ["Sn", 0.1612, 0.1117, 0.8846], ["Sn", 0.8593, 0.4883, 0.6495], ["O", 0.0272, 0.9979, 0.7348], ["O", 0.3925, 0.1372, 0.8161], ["O", 0.7648, 0.0087, 0.7539], ["Sn", 0.9943, 0.8283, 0.6485], ["O", 0.4949, 0.1592, 0.9162], ["O", 0.8063, 0.6483, 0.9596], ["O", 0.0142, 0.1443, 0.9129], ["O", 0.9812, 0.1519, 0.6779], ["Sn", 0.1443, 0.0733, 0.7683], ["Sn", 0.4506, 0.0418, 0.7874], ["Sn", 0.2146, 0.9429, 0.8332], ["O", 0.4868, 0.6767, 0.6707], ["Sn", 0.4111, 0.3238, 0.8285], ["O", 0.3134, 0.0508, 0.7608], ["Sn", 0.3179, 0.9908, 0.9384], ["Sn", 0.8308, 0.5025, 0.9379], ["O", 0.0998, 0.9959, 0.807], ["O", 0.3213, 0.8702, 0.8101], ["O", 0.1654, 0.8681, 0.6242], ["O", 0.6609, 0.003, 0.915], ["O", 0.7864, 0.3117, 0.7729], ["O", 0.8721, 0.3656, 0.6778], ["O", 0.1011, 0.5461, 0.7201]]}, "definitions": "The barrier for holes is the channel's valence edge less the insulator's, and that for electrons is the insulator's conduction edge less the channel's. By our own rule, the glass's valence edge passes over one filled level for every 20 anions, which in oxides usually puts it 0.2 to 0.7 eV under the highest, and with nitrogen can put it further. Its conduction edge passes over up to as many empty levels that are spread over fewer than ten atoms.", "run_times": ["r²SCAN and HSE06 on the channel's crystal (4 atoms): 11 s on 16 vCPUs (Intel Xeon).", "melt, quench and vibrations of the glass with PET-MAD, 6 runs (111 atoms): 838 to 2,584 s each on 4 vCPUs (AMD EPYC, Intel Xeon).", "r²SCAN relaxation of the glass in the DFT code, 6 runs (111 atoms): 96 to 337 s each on 16 vCPUs (AMD EPYC).", "levels of the glass in the DFT code, once with HSE06 and twice with dielectric-dependent PBE0, 6 runs (111 atoms): 281 to 1,157 s each on 16 vCPUs (AMD EPYC, Intel Xeon).", "melt and quench of the insulator on the channel with PET-MAD, 10 runs (291 atoms): 908 to 3,306 s each on 16 vCPUs (AMD EPYC, Intel Xeon).", "r²SCAN relaxation of the stack in the DFT code, 10 runs (381 atoms): 415 to 918 s each on 16 vCPUs (AMD EPYC, Intel Xeon)."]}